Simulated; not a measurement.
{"series": "Impurities in place of O in the middle of the oxide, in a stack of monoclinic ZrO₂(010) between TiN(001) electrodes, by the element", "what_changes": "the element", "about": "These values are gathered from the members' own records, and the series may have further members that aren't given here. A pair of members is compared in the methods that have both. The methods disagree on it if two put it in opposite orders, each by more than any stated margin, and it's otherwise too close to tell if one is within that margin. Signs are counted likewise. A percentage is null where the mean size is within the margin. Agreement between methods doesn't show that they're right.", "quantities": [{"quantity": "the formation energy at the electrode's Fermi level, with atoms from their elements, in eV", "methods_and_checks": ["Plane-wave PAW DFT, with waves that fade out about a cutoff of 510 eV and end at 561, a shifted 2×2×1 k-mesh and 0.2 eV of Gaussian smearing, extrapolated to none. The meta-GGA r²SCAN relaxed all the atoms, and so did the screened hybrid HSE06 for a defect that was put over 3.5 Å into the oxide. The other values, with the meta-GGA LAK's and the GGA PBEsol's, are single points on r²SCAN's structures. Each functional's last run had a search for lower electronic states, and a free spin unless a note says otherwise. A hybrid gives the oxide the widest gap of these, and is the least suited to the metal. Against 10 measured barriers for electrons, in stacks with stoichiometric interfaces, HSE06 was 1.34 eV off on average (42% of their size), mostly too low. That failed our check, as it did no better between like cases than predicting no change. Against 8 measured barriers for electrons, in stacks with oxidised interfaces, HSE06 was 0.80 eV off on average (25% of their size), mostly too low. That failed our check, as it did no better between like cases than predicting no change. A defect's shift of the barrier had the measured sign in 9 of 9 cases in HSE06, as a median over sites, though 7 of those medians were under 0.1 eV. No formation energy or size of a shift was checked. The cell is neutral, so any charge on the defect comes from the electrodes, whose Fermi level sets it. Every value is for this cell's 9.2 × 10¹³ defects per cm², with no correction to a lone defect. Inside the oxide that density favours smaller charges, lowers a positive defect's levels and raises a negative one's. No value has vibrations or temperature. The electrode has drawn O outwards, so that the oxide's outer layers are rebuilt and have O vacancies of their own. This stack's scavenging energies on an inner site of N are for the electrode's middle plane. The site lies 9.8 Å from the electrode's outer plane at interface 1, in the monoclinic ZrO₂, where O199 had three Zr."], "members": [{"member": "F", "note": "Its charge state is +1 in HSE06, LAK and r²SCAN. In HSE06 and r²SCAN the bonding also changed over 5 Å from the defect (O122–Zr134, N116–Zr134, Zr134–O137 and Zr134–O148), which is particular to this model, and the bands' shifts include that dipole. In LAK and r²SCAN the oxide's inner atoms hold a little charge at the Fermi level, in the tails of the electrode's states or in states of their own.", "HSE06": 0.55, "LAK": 0.46, "r²SCAN": 0.51}, {"member": "N", "note": "Its charge state is −1 in HSE06, LAK and r²SCAN.", "HSE06": 3.0, "LAK": 3.03, "r²SCAN": 3.04}], "agreement": {"margin": 0.05, "all methods": {"on_each_member's_sign": {"agree": 2, "disagree": 0}, "on_each_pair's_order": {"agree": 1, "disagree": 0}}, "LAK against HSE06": {"on_each_member's_sign": {"agree": 2, "disagree": 0}, "on_each_pair's_order": {"agree": 1, "disagree": 0}, "mean_difference": -0.03, "mean_absolute_difference_as_percent_of_the_mean_size": 3.4, "mean_absolute_difference_in_changes_between_members_as_percent_of_their_mean_size": 4.9}, "r²SCAN against HSE06": {"on_each_member's_sign": {"agree": 2, "disagree": 0}, "on_each_pair's_order": {"agree": 1, "disagree": 0}, "mean_difference": 0.0, "mean_absolute_difference_as_percent_of_the_mean_size": 2.3, "mean_absolute_difference_in_changes_between_members_as_percent_of_their_mean_size": 3.3}}}]}